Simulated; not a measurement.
{"formula": "Ba2Pd6SiP", "space_group": "R-3m", "property": "plasma frequency and Fermi velocity", "method": {"name": "r²SCAN", "program": "The DFT code and BoltzTraP2 26.3.1", "known_error": "In our tests on 28 metals, its plasma frequencies missed the measured ones by 13% in the median and were mostly too high, most of all in the magnets Fe and FeSn, at 1.7 and 2.6 times the measured."}, "notes": ["BoltzTraP2 interpolated the bands from 111 irreducible k-points. The sums over the Fermi surface are at 300 K, without spin–orbit coupling. The plasma frequency is Drude's, unscreened. All electrons are taken to have one mean free path λ, which isn't calculated. Correlations that make electrons heavier are left out."], "values": {"plasma_frequency_eV": 2.99, "rms_fermi_velocity_1e5_m_per_s": 4.11, "resistivity_times_mean_free_path_1e-16_ohm_m2": 25.0, "lowest_plasma_frequency_eV": 2.39, "highest_plasma_frequency_eV": 3.25, "resistivity_times_mean_free_path_along_best_axis_1e-16_ohm_m2": 22.2, "resistivity_times_mean_free_path_along_worst_axis_1e-16_ohm_m2": 33.2}, "structure": {"cell": {"a": 6.565, "c": 16.536}, "sites": [["Ba", "6c", 0, 0, 0.2857], ["Pd", "18h", 0.1398, 0.8602, 0.1117], ["Si", "3a", 0, 0, 0], ["P", "3b", 0, 0, 0.5]], "relaxed_in": "r²SCAN", "starting_structure": "a calculated one from the Alexandria database"}, "ground_state": {"method": "r²SCAN", "program": "dft", "energy_above_hull_meV_per_atom": 0, "magnetic_order": "none"}, "notes_on_the_results": {"notes": ["The plasma frequency is 3.25 eV in the ab plane and 2.39 along c, with a root mean square of 2.99. On their own k-mesh, these sums have 0.42 states per eV and atom at the Fermi level.", "The resistivity times λ is 22.2 × 10⁻¹⁶ Ω m² in the ab plane and 33.2 along c, with a harmonic mean of 25.0."]}, "run_times": {"this_property": ["r²SCAN single point with band energies (10 atoms, 6×6×6 k-mesh, bands at 44 k-points): 22 s on 4 vCPUs (AMD EPYC).", "r²SCAN single point with band energies, 2 runs (10 atoms, 6×6×6 k-mesh): 11 s (bands at 111 k-points) and 15 s (bands at 320 k-points) on 16 vCPUs (AMD EPYC).", "BoltzTraP2, band interpolation and Boltzmann transport, 2 runs (10 atoms): 2 s (2 bands, 44 irreducible k-points) and 3 s (3 bands, 111 irreducible k-points) on 4 vCPUs (AMD EPYC).", "Together these used 8.7 vCPU-minutes."]}}